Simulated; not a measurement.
{"series": "A free film of polar orthorhombic (Pca2₁) ZrO2 with (001) faces, at its crystal's own lattice, with 2 × (H2O taken up) on each face of the cell", "what_changes": "the thickness", "about": "These values are gathered from the members' own records, and the series may have further members that aren't given here. A pair of members is compared in the methods that have both. The methods disagree on it if two put it in opposite orders, each by more than any stated margin, and it's otherwise too close to tell if one is within that margin. Signs are counted likewise. A percentage is null where the mean size is within the margin. Agreement between methods doesn't show that they're right.", "quantities": [{"quantity": "the film's energy over the compound's usual crystal, against free H2O at 0 K, in meV per cation", "methods_and_checks": ["Single points, in VASP unless another code is named, on r²SCAN+rVV10 structures that the learned potential PET-MAD searched, at 0 K with static nuclei. One-shot HSE06 is HSE06's energy and levels on r²SCAN+rVV10's orbitals, without self-consistency. r²SCAN+rVV10's adsorption energies of water, with no vibrations, against 10 heats measured on oxides' powders: 39% off on average (our mark is 25%), and 10 are too large in size; the changes between them are 59% off (mark 50%), and 26 of 33 go the right way. This missed our marks. r²SCAN+rVV10's adsorption energies of water and ammonia, with no vibrations, against 6 from thermal desorption off single faces of TiO2 and MgO: 24% off on average (our mark is 25%), and 5 are too large in size; the changes between them are 40% off (mark 50%), and 6 of 6 go the right way. This met our marks. r²SCAN+rVV10's surface energies with water, against 7 measured on powders: 62% off on average (our mark is 25%), and 0 are too large in size; the changes between them are 92% off (mark 50%), and 13 of 17 go the right way. This missed our marks. A search with twice the effort, from another seed, found a lower form, by over 0.02 J/m², in 3 of 34 films with an ending or moved ions that keep their phase. The largest gain was 0.09 J/m², or 8% of their mean surface energy. The records give the forms so found, but a film with no such start may have missed as much."], "members": [{"member": "2 layers", "note": "A film that we count as having left this phase is 0.11 J/m² lower in r²SCAN+rVV10. Its faces have over 11 μC/cm² of uncancelled charge. Any faces with which it leaves its phase are passed over, so its faces needn't be those that it has at other thicknesses. Its polar shift is only rough, and can be off by up to 40% of the crystal's. It's taken from its middle cations' bonded anions alone, as the film is too thin or too rearranged for their whole cages.", "r²SCAN+rVV10": -42.1, "r²SCAN": -45.5, "PBEsol": -72.5, "LDA": -357.3, "one-shot HSE06": 86.2, "HSE06": 81.1}, {"member": "4 layers", "note": "A film that we count as having left this phase is 0.16 J/m² lower in r²SCAN+rVV10. Its faces have over 11 μC/cm² of uncancelled charge. Any faces with which it leaves its phase are passed over, so its faces needn't be those that it has at other thicknesses.", "r²SCAN+rVV10": 37.2, "r²SCAN": 35.1, "PBEsol": 28.3, "LDA": -116.3, "one-shot HSE06": 96.7, "HSE06": 94.8}, {"member": "6 layers", "note": "It has left its phase, as it was cut.", "r²SCAN+rVV10": -2.8, "r²SCAN": -6.5, "PBEsol": -19.1, "LDA": -125.8, "one-shot HSE06": 18.3, "HSE06": 17.0}, {"member": "8 layers", "note": "It has left its phase, as it was cut.", "r²SCAN+rVV10": 8.1, "r²SCAN": 6.5, "PBEsol": -5.1, "LDA": -90.5, "one-shot HSE06": 21.2, "HSE06": 20.4}], "agreement": {"margin": 3.0, "all methods": {"on_each_member's_sign": {"agree": 0, "disagree": 4}, "on_each_pair's_order": {"agree": 2, "disagree": 3, "too_close_to_tell": 1}}, "r²SCAN against r²SCAN+rVV10": {"on_each_member's_sign": {"agree": 3, "disagree": 0, "too_close_to_tell": 1}, "on_each_pair's_order": {"agree": 6, "disagree": 0}, "mean_difference": -2.7, "mean_absolute_difference_as_percent_of_the_mean_size": 12.0, "mean_absolute_difference_in_changes_between_members_as_percent_of_their_mean_size": 3.1}, "PBEsol against r²SCAN+rVV10": {"on_each_member's_sign": {"agree": 2, "disagree": 1, "too_close_to_tell": 1}, "on_each_pair's_order": {"agree": 6, "disagree": 0}, "mean_difference": -17.2, "mean_absolute_difference_as_percent_of_the_mean_size": 76.3, "mean_absolute_difference_in_changes_between_members_as_percent_of_their_mean_size": 27.2}, "LDA against r²SCAN+rVV10": {"on_each_member's_sign": {"agree": 1, "disagree": 2, "too_close_to_tell": 1}, "on_each_pair's_order": {"agree": 5, "disagree": 1}, "mean_difference": -173.0, "mean_absolute_difference_as_percent_of_the_mean_size": 765.3, "mean_absolute_difference_in_changes_between_members_as_percent_of_their_mean_size": 273.4}, "one-shot HSE06 against r²SCAN+rVV10": {"on_each_member's_sign": {"agree": 2, "disagree": 1, "too_close_to_tell": 1}, "on_each_pair's_order": {"agree": 3, "disagree": 2, "too_close_to_tell": 1}, "mean_difference": 55.5, "mean_absolute_difference_as_percent_of_the_mean_size": 246.1, "mean_absolute_difference_in_changes_between_members_as_percent_of_their_mean_size": 154.3}, "HSE06 against r²SCAN+rVV10": {"on_each_member's_sign": {"agree": 2, "disagree": 1, "too_close_to_tell": 1}, "on_each_pair's_order": {"agree": 4, "disagree": 2}, "mean_difference": 53.2, "mean_absolute_difference_as_percent_of_the_mean_size": 236.0, "mean_absolute_difference_in_changes_between_members_as_percent_of_their_mean_size": 148.9}}}, {"quantity": "the film's gap, in eV", "methods_and_checks": ["Single points, in VASP unless another code is named, on r²SCAN+rVV10 structures that the learned potential PET-MAD searched, at 0 K with static nuclei. One-shot HSE06 is HSE06's energy and levels on r²SCAN+rVV10's orbitals, without self-consistency. The crystals' ionisation energies in HSE06, one-shot or self-consistent, against 9 from photoemission on oxides and GaN: 7% off on average (our mark is 10%), and 3 are too large in size; the changes between them are 71% off (mark 50%), and 24 of 27 go the right way. This missed our marks. A search with twice the effort, from another seed, found a lower form, by over 0.02 J/m², in 3 of 34 films with an ending or moved ions that keep their phase. The largest gain was 0.09 J/m², or 8% of their mean surface energy. The records give the forms so found, but a film with no such start may have missed as much. With hydrogen on the faces, the levels depend on which of several nearly tied arrangements is lowest. In 33 of our first 94 watered films with several forms, those within 0.1 eV of each other differed by over 0.5 eV in the vacuum's step, and by up to 1.9 eV, or 30% of an ionisation energy. One-shot gaps are wider than self-consistent ones by 10% in TiO2, 32% in CeO2, and within 5% of them in our other compounds that had both."], "members": [{"member": "2 layers", "note": "A film that we count as having left this phase is 0.11 J/m² lower in r²SCAN+rVV10. Its faces have over 11 μC/cm² of uncancelled charge. Any faces with which it leaves its phase are passed over, so its faces needn't be those that it has at other thicknesses. Its polar shift is only rough, and can be off by up to 40% of the crystal's. It's taken from its middle cations' bonded anions alone, as the film is too thin or too rearranged for their whole cages.", "r²SCAN+rVV10": 4.44, "one-shot HSE06": 5.7, "HSE06": 5.56}, {"member": "4 layers", "note": "A film that we count as having left this phase is 0.16 J/m² lower in r²SCAN+rVV10. Its faces have over 11 μC/cm² of uncancelled charge. Any faces with which it leaves its phase are passed over, so its faces needn't be those that it has at other thicknesses.", "r²SCAN+rVV10": 3.87, "one-shot HSE06": 4.93, "HSE06": 4.73}, {"member": "6 layers", "note": "It has left its phase, as it was cut.", "r²SCAN+rVV10": 4.54, "one-shot HSE06": 5.48, "HSE06": 5.27}, {"member": "8 layers", "note": "It has left its phase, as it was cut.", "r²SCAN+rVV10": 4.5, "one-shot HSE06": 5.45, "HSE06": 5.25}], "agreement": {"margin": 0.05, "all methods": {"on_each_member's_sign": {"agree": 4, "disagree": 0}, "on_each_pair's_order": {"agree": 3, "disagree": 2, "too_close_to_tell": 1}}, "one-shot HSE06 against r²SCAN+rVV10": {"on_each_member's_sign": {"agree": 4, "disagree": 0}, "on_each_pair's_order": {"agree": 3, "disagree": 2, "too_close_to_tell": 1}, "mean_difference": 1.05, "mean_absolute_difference_as_percent_of_the_mean_size": 24.3, "mean_absolute_difference_in_changes_between_members_as_percent_of_their_mean_size": 51.7}, "HSE06 against r²SCAN+rVV10": {"on_each_member's_sign": {"agree": 4, "disagree": 0}, "on_each_pair's_order": {"agree": 3, "disagree": 2, "too_close_to_tell": 1}, "mean_difference": 0.865, "mean_absolute_difference_as_percent_of_the_mean_size": 19.9, "mean_absolute_difference_in_changes_between_members_as_percent_of_their_mean_size": 61.8}}}, {"quantity": "the vacuum's level beside the polarisation's negative face, over that beside its positive one, in eV", "methods_and_checks": ["Single points, in VASP unless another code is named, on r²SCAN+rVV10 structures that the learned potential PET-MAD searched, at 0 K with static nuclei. One-shot HSE06 is HSE06's energy and levels on r²SCAN+rVV10's orbitals, without self-consistency. It hasn't been checked against measurements. A search with twice the effort, from another seed, found a lower form, by over 0.02 J/m², in 3 of 34 films with an ending or moved ions that keep their phase. The largest gain was 0.09 J/m², or 8% of their mean surface energy. The records give the forms so found, but a film with no such start may have missed as much. With hydrogen on the faces, the levels depend on which of several nearly tied arrangements is lowest. In 33 of our first 94 watered films with several forms, those within 0.1 eV of each other differed by over 0.5 eV in the vacuum's step, and by up to 1.9 eV, or 30% of an ionisation energy."], "members": [{"member": "2 layers", "note": "A film that we count as having left this phase is 0.11 J/m² lower in r²SCAN+rVV10. Its faces have over 11 μC/cm² of uncancelled charge. Any faces with which it leaves its phase are passed over, so its faces needn't be those that it has at other thicknesses. Its polar shift is only rough, and can be off by up to 40% of the crystal's. It's taken from its middle cations' bonded anions alone, as the film is too thin or too rearranged for their whole cages.", "r²SCAN+rVV10": 0.26, "r²SCAN": 0.26, "PBEsol": 0.2, "LDA": 0.2}, {"member": "4 layers", "note": "A film that we count as having left this phase is 0.16 J/m² lower in r²SCAN+rVV10. Its faces have over 11 μC/cm² of uncancelled charge. Any faces with which it leaves its phase are passed over, so its faces needn't be those that it has at other thicknesses.", "r²SCAN+rVV10": 0.45, "r²SCAN": 0.45, "PBEsol": 0.37, "LDA": 0.37}, {"member": "6 layers", "note": "It has left its phase, as it was cut.", "r²SCAN+rVV10": 0.34, "r²SCAN": 0.34, "PBEsol": 0.34, "LDA": 0.35}, {"member": "8 layers", "note": "It has left its phase, as it was cut.", "r²SCAN+rVV10": 0.0, "r²SCAN": 0.0, "PBEsol": 0.0, "LDA": 0.0}], "agreement": {"margin": 0.05, "all methods": {"on_each_member's_sign": {"agree": 3, "disagree": 0, "too_close_to_tell": 1}, "on_each_pair's_order": {"agree": 5, "disagree": 0, "too_close_to_tell": 1}}, "r²SCAN against r²SCAN+rVV10": {"on_each_member's_sign": {"agree": 3, "disagree": 0, "too_close_to_tell": 1}, "on_each_pair's_order": {"agree": 6, "disagree": 0}, "mean_difference": 0.0, "mean_absolute_difference_as_percent_of_the_mean_size": 0.0, "mean_absolute_difference_in_changes_between_members_as_percent_of_their_mean_size": 0.0}, "PBEsol against r²SCAN+rVV10": {"on_each_member's_sign": {"agree": 3, "disagree": 0, "too_close_to_tell": 1}, "on_each_pair's_order": {"agree": 5, "disagree": 0, "too_close_to_tell": 1}, "mean_difference": -0.035, "mean_absolute_difference_as_percent_of_the_mean_size": 13.3, "mean_absolute_difference_in_changes_between_members_as_percent_of_their_mean_size": 21.0}, "LDA against r²SCAN+rVV10": {"on_each_member's_sign": {"agree": 3, "disagree": 0, "too_close_to_tell": 1}, "on_each_pair's_order": {"agree": 5, "disagree": 0, "too_close_to_tell": 1}, "mean_difference": -0.0325, "mean_absolute_difference_as_percent_of_the_mean_size": 14.3, "mean_absolute_difference_in_changes_between_members_as_percent_of_their_mean_size": 23.1}}}, {"quantity": "the polar shift in the film's middle, as a percentage of the crystal's", "methods_and_checks": ["Single points, in VASP unless another code is named, on r²SCAN+rVV10 structures that the learned potential PET-MAD searched, at 0 K with static nuclei. One-shot HSE06 is HSE06's energy and levels on r²SCAN+rVV10's orbitals, without self-consistency. It hasn't been checked against measurements. A search with twice the effort, from another seed, found a lower form, by over 0.02 J/m², in 3 of 34 films with an ending or moved ions that keep their phase. The largest gain was 0.09 J/m², or 8% of their mean surface energy. The records give the forms so found, but a film with no such start may have missed as much. With hydrogen on the faces, the levels depend on which of several nearly tied arrangements is lowest. In 33 of our first 94 watered films with several forms, those within 0.1 eV of each other differed by over 0.5 eV in the vacuum's step, and by up to 1.9 eV, or 30% of an ionisation energy."], "members": [{"member": "2 layers", "note": "A film that we count as having left this phase is 0.11 J/m² lower in r²SCAN+rVV10. Its faces have over 11 μC/cm² of uncancelled charge. Any faces with which it leaves its phase are passed over, so its faces needn't be those that it has at other thicknesses. Its polar shift is only rough, and can be off by up to 40% of the crystal's. It's taken from its middle cations' bonded anions alone, as the film is too thin or too rearranged for their whole cages."}, {"member": "4 layers", "note": "A film that we count as having left this phase is 0.16 J/m² lower in r²SCAN+rVV10. Its faces have over 11 μC/cm² of uncancelled charge. Any faces with which it leaves its phase are passed over, so its faces needn't be those that it has at other thicknesses.", "r²SCAN+rVV10": 22.0}, {"member": "6 layers", "note": "It has left its phase, as it was cut."}, {"member": "8 layers", "note": "It has left its phase, as it was cut."}]}]}